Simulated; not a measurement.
{"property": "adsorption energy", "adsorbate": "C4F8", "adsorbate_name": "octafluorocyclobutane", "adsorbate_formula": "C4F8", "surface": "bare monoclinic HfO₂(-111)", "series": ["Adsorption of the fluorocarbons on bare monoclinic HfO₂(-111), changing the carbon frame", "Adsorption of C4F8 on bare oxides, changing the oxide", "Adsorption of C4F8 on monoclinic HfO₂(-111), changing how the surface is ended"], "definition": "The energy of the slab with one adsorbate, less those of the relaxed clean slab and the free adsorbate, so that a negative one means binding. It has no zero-point, thermal or spin–orbit term.", "method": "Plane-wave PAW DFT, with a dipole correction and Gaussian smearing of 0.01 eV, extrapolated to none. r²SCAN+rVV10 relaxed the slabs at a cutoff of 570 eV with the Γ point. rev-vdW-DF2, RPBE-D3, HSE06-D3 and ωB97M-V are self-consistent single points on those structures, at 510 eV (570 for ωB97M-V). D3 is the dftd3 library's, with zero damping for RPBE and Becke–Johnson damping for HSE06. The free adsorbate is in a box, at Γ, relaxed from a conformer that the learned potential OrbMol chose. The DFT code's cutoffs are the middle of a smooth edge, and its single points have its search for lower electronic states. The slab's runs have no spin, and that with the adsorbate was tested for a magnetic state.", "slab": "The slab was cut from the bulk crystal, with 3 trilayers, of which the lowest is held. Its back is bare and relaxed. Its cell has 72 O and 36 Hf, and one adsorbate on one side, which is 0.76 per nm².", "search": "The learned potential PET-MAD with D3 and another learned potential proposed poses from 240 starts and 48 further moves. DFT took a few steps in 10 trials, and went on to relax 4. The search was for the whole molecule, and didn't look for its reactions, whose products may lie much lower. Starts were put in contact, so a barrier may lie between the gas and a structure here.", "known_errors": "Against 25 measured energies of small molecules on bare MgO, TiO₂ and ZnO, r²SCAN+rVV10 passed our check. It missed them by 0.12 eV on average (20% of their mean), always binding too strongly, and changes between like cases by 0.08 eV (23%). The other methods' errors in the energies were 9% in rev-vdW-DF2, 17% in RPBE-D3, 24% in HSE06-D3 and 19% in ωB97M-V. None of those adsorbates had F, so this case counts as unchecked. In 76 adsorptions of molecules on silicon and, less often, its oxide and nitride, mostly weak ones, the mean differences from our values corrected to CCSD(T) were 8% (0.05 eV) for r²SCAN+rVV10, 10% for rev-vdW-DF2, 12% for ωB97M-V, 15% for RPBE-D3 and 17% for HSE06-D3. In 70 random cases, two searches that were at least as thorough as this one differed by over 0.05 eV in five (by up to 1.2 eV, or about 50%), and in a sixth only one of them found a minimum with the molecule whole. So a lower structure is missed in a few per cent or more. In 25 cases, 1.3 to 2 times the area moved the energy by 0.02 eV on average (1%), and 0.19 at most. In 27 cases on nine crystalline faces, a slab half as thick again moved it by 0.01 eV on average (1%) and 0.08 at most, but on rutile TiO₂(110) the thickness moved it by up to 0.3 eV (12%).", "adsorption_energy_eV": {"r²SCAN+rVV10": -0.68, "rev-vdW-DF2": -0.41, "RPBE-D3": -0.22, "HSE06-D3": -0.51, "ωB97M-V": -0.67}, "agreement": "The 5 functionals agree on the sign. They span 0.46 eV, or 68% of r²SCAN+rVV10's value.", "in_r²SCAN+rVV10": {"geometry": {"about": "A bond here is a distance within 0.4 Å of the sum of two covalent radii, or 0.3 Å with H.", "binding": "2 of its F are each bonded to 1 Hf of the surface.", "bonds_to_the_surface": {"adsorbate F (which had bonds to 1 C) to surface Hf (which had bonds to 6 O)": {"ang": [2.61, 2.66], "bond_index_ICOBI": [0.11, 0.09]}}, "height_of_its_lowest_F_over_the_outermost_O_ang": 1.17, "its_most_changed_bonds_free_and_adsorbed_ang": {"C–F": [[1.331, 1.354], [1.34, 1.363], [1.34, 1.323], [1.331, 1.323]]}, "largest_move_in_the_slab_but_for_H_ang": {"O": 0.09}, "shortest_distance_to_its_periodic_images_ang": 7.93}, "parts_of_the_energy_eV": {"straining_the_slab": 0.03, "straining_the_adsorbate": 0.04, "joining_the_two_in_those_shapes": -0.75}, "rVV10's_term_within_the_whole_eV": -0.39, "bader_charges_e": {"net_on_the_adsorbate's_atoms": -0.04, "at_its_closest_bonds_before_and_after": {"adsorbate F (which had bonds to 1 C)": [-0.65, -0.68], "surface Hf (which had bonds to 6 O)": [2.69, 2.7]}}, "dipole_of_the_free_adsorbate_debye": 0.0, "shift_of_the_vacuum_level_on_adsorption_eV": -0.36, "other_relaxed_structures": [{"binding": "Its F is near enough to the surface's Hf for a long or partial bond.", "closest_bonds": ["adsorbate F (which had bonds to 1 C) to surface Hf (which had bonds to 6 O), 2.72 Å"], "energy_from_the_same_zero_eV": -0.66}], "structure": {"about": "In Å, from the slab's nearest atom, with z along the outward normal.", "cell_ang": [[11.87, 0.0, 0.0], [-4.945, 11.033, 0.0], [0.0, 0.0, 30.0]], "adsorbate": ["F -1.05 0.07 5.11", "C 0.17 -0.45 4.95", "F 0.30 -1.58 5.64", "C 1.36 0.56 5.20", "F 0.94 1.82 5.31", "F 2.16 0.24 6.21", "C 1.92 0.23 3.77", "F 3.03 -0.50 3.79", "F 2.09 1.34 3.01", "C 0.63 -0.62 3.46", "F -0.22 0.01 2.60", "F 0.83 -1.87 3.08"], "nearest_atoms_of_the_slab": ["Hf 0.00 0.00 0.00", "Hf 3.08 1.47 0.54", "O 1.91 -0.43 0.84", "O -1.94 -0.54 0.39", "O 1.92 3.37 0.97", "O 1.26 -4.01 0.98", "O -1.13 1.78 0.31", "O 4.60 0.61 1.43", "O -1.67 -3.05 1.43", "Hf 2.46 -2.47 0.26", "O 0.41 -2.00 -0.51", "O 1.21 1.56 -0.71", "O 4.35 3.15 0.48"]}}, "orbital_levels_from_the_vacuum_eV": {"about": "A thin slab's edges differ from a thick crystal's, and may be those of either face. An empty level within 1.2 eV of the vacuum is left out.", "r²SCAN+rVV10": {"clean_slab_over_the_whole_zone": {"highest_filled": -6.84, "lowest_empty": -2.36}, "free_adsorbate": {"highest_filled": -8.22, "lowest_empty": -1.9}, "clean_slab_on_the_mesh": {"highest_filled": -6.86, "lowest_empty": -2.3}, "with_the_adsorbate_on_the_mesh": {"highest_filled": -6.5, "lowest_empty": -2.42, "shares_of_those_on_the_adsorbate": [0.0, 0.94]}}, "HSE06": {"clean_slab_over_the_whole_zone": {"highest_filled": -7.52, "lowest_empty": -1.91}, "free_adsorbate": {"highest_filled": -9.23, "lowest_empty": -1.52}, "with_the_adsorbate_on_the_mesh": {"highest_filled": -7.2, "lowest_empty": -1.98, "shares_of_those_on_the_adsorbate": [0.0, 0.93]}}}, "runs_below": "They are those on the slab with its adsorbate, and any that ran out of memory. The references' had like inputs, and are left out with their warnings. The first steps were stopped after six on purpose, which the DFT code can call a failure.", "run_times": ["relaxations with a learned potential, and not DFT (120 atoms): 39 s on one shared H100.", "search for poses with the learned potential PET-MAD-S 1.6.0 and D3 (120 atoms): 2,061 s on 16 vCPUs (AMD EPYC).", "r²SCAN+rVV10 first steps from several poses in the DFT code, 3 runs (120 atoms): 265 to 604 s each on 8 vCPUs (AMD EPYC).", "r²SCAN+rVV10 relaxation, 4 runs (120 atoms): 49 to 315 s each on 8 vCPUs (AMD EPYC, Intel Xeon).", "r²SCAN+rVV10 single point, 3 runs (120 atoms): 220 to 579 s each on 8 vCPUs (AMD EPYC, Intel Xeon).", "rev-vdW-DF2 and RPBE single points (120 atoms): 104 s on 8 vCPUs (Intel Xeon).", "HSE06 single point (120 atoms): 21 s on one H200.", "ωB97M-V single point (120 atoms): 42 s on one H200."]}